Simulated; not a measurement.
{"formula": "WFe3", "space_group": "Immm", "property": "orbital make-up of the electronic states", "method": {"name": "r²SCAN, with Löwdin's projections of the states", "program": "our DFT code", "known_error": "In our tests on 61 crystals, our DFT code and VASP agreed within 0.05 eV on a centre and 1 point on a share nine times in ten, but another choice of orbitals often changes a share by 10 to 60% of itself, and typically moves a centre by 0.1 eV, or by 0.3 for an early metal's d and 0.7 for a metal's p."}, "notes": ["Our DFT code projects the states on free atoms' orbitals, made orthogonal by Löwdin's method, and our own script averages over energy, so counts and shares are approximate.", "A shell's centre is the mean energy of the middle 80% of its filled states, over all its element's atoms, and its marks are the means around their 10% and 90% points. Its count includes its share of the bonds, so a formally empty shell has one too.", "Energies are from the Fermi level, and states are counted down to −12 eV, or −17 for W 5d. A shell may have gaps between its marks, so its centre is a mean and needn't be a level. Weight in a distant band can pull a mark far out, and the centre too.", "Densities of states are of both spins, and are converged to about 5%, except beside narrow peaks and in dips. Those at the Fermi level are averaged over about 0.1 eV, so beside a steep edge they take in its tail.", "The rest of the states lies in shells that aren't named, such as most elements' outer s, or in no orbital, as between the atoms. Most metals' empty p shells aren't projected on, so their neighbours' counts and shares take in part of that weight.", "These states are calculated without spin–orbit coupling, which would split W 5d.", "The remaining notes are on the crystal's structure and ground state.", "r²SCAN puts the magnetic metals Cr, Fe and Co too low in energy beside many of their compounds, so one that has been made can seem unstable, most of all where that element is among its competing phases.", "r²SCAN can give a metal moments that are too large, or that the real one lacks, and can choose the wrong order."], "values": {"filled_shells": {"W 5d": {"electrons_per_atom": 5.1, "centre_eV": -3.32, "lower_mark_eV": -5.3, "upper_mark_eV": -1.0}, "Fe 3d": {"electrons_per_atom": 6.7, "centre_eV": -2.73, "lower_mark_eV": -4.8, "upper_mark_eV": -1.1}}, "states_at_the_fermi_level_per_eV_per_atom": 0.49, "mean_states_per_eV_per_atom_in_ranges_from_the_fermi_level": {"−1.5 to 0 eV": 0.93, "−0.3 to 0 eV": 0.46, "0 to 0.3 eV": 0.57, "0 to 1.5 eV": 0.91}, "shares_at_the_fermi_level_percent": {"Fe 3d": 55, "W 5d": 33, "the rest": 12}, "states_at_the_fermi_level_per_eV_per_atom_of_its_element": {"W 5d": 0.64, "Fe 3d": 0.36}}, "structure": {"cell": {"a": 2.972, "b": 4.109, "c": 8.201}, "sites": [["W", "2a", 0, 0, 0], ["Fe", "2c", 0.5, 0.5, 0], ["Fe", "4j", 0.5, 0, 0.2544]], "relaxed_in": "r²SCAN", "starting_structure": "a calculated one from the Alexandria database"}, "ground_state": {"method": "r²SCAN", "program": "our DFT code", "energy_above_hull_meV_per_atom": 126, "magnetic_order": "ferrimagnetic"}, "notes_on_the_results": {"notes": ["Within 1.5 eV of the Fermi level the density of states, per eV and atom and averaged over about 0.1 eV, is highest (1.71) at −1.40 eV. Within 1.5 eV of the Fermi level it is lowest (0.44) at −0.40 eV."]}, "run_times": {"this_property": ["Our DFT code, r²SCAN single point with density of states (4 atoms, 13×13×13 k-mesh, 23×23×23 k-mesh for the density of states, spin-polarised): 67 s on 16 vCPUs (Intel Xeon)."]}}